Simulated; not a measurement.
{"material": "amorphous Sc₀.₉Al₀.₁O₁.₅ on GaAs", "family": "amorphous insulators on silicon, germanium and other cubic channels", "design": {"channel": "GaAs", "host": "Sc", "guest": "Al", "share": 0.1, "nitrogen": 0}, "what": "band alignment of amorphous Sc₀.₉Al₀.₁O₁.₅ and GaAs(001), as the mean of 10 stacks", "method": "A stack is periodic, with two abrupt interfaces on GaAs(001), and has no native oxide, interlayer or hydrogen. No fixed charge is added. Both of the channel's faces end in Ga. The insulator has just enough extra anions to take the electrons of the faces' cut bonds. The insulator was melted and quenched between the faces by the learned potential PET-MAD, with every mass set to 25 u, under restraints that keep the channel whole, its back bonds free of anions, the anions apart and the film unpolarised. Then r²SCAN relaxed it for up to about eight steps at one k-point, with the channel's inner planes held, and lined up the two sides by the potentials at their atoms. The insulator's edges are medians over 6 cells of the glass alone, which PET-MAD quenched and r²SCAN relaxed. They are from PBE0 with 1/ε∞ of exact exchange, in one snapshot of PET-MAD's zero-point and 300 K vibrations. The channel's edges are HSE06's at r²SCAN's lattice, with the valence edge raised as spin–orbit coupling raises r²SCAN's. The code is our DFT code, but for the channel's lattice and spin–orbit shift and the glass's ε∞, which are VASP's. VASP is version 6.6.1, in our patched build r9 for the channel, and our patched build r10 for the permittivity. Stacks and cells of the glass are tested by their structures, with limits of our own, and those that fail are left out of the means. A stack fails if no chain of bonds leads through its insulator, if it holds a molecule of N₂, or if it partly crystallised. A cell of the glass fails for either of the last two reasons, and also counts as partly crystallised if neighbouring cations' bond-order vectors q₆ overlap by over 0.5 on average. One with a bond between two anions is also run in r²SCAN on 2×2×2 k-points, and fails unless it has a gap of at least 0.5 eV there. Any that fail several tests are counted under only one. The method's own check against measurements was made without these tests. PET-MAD gives forces in two ways, as the gradient of its energy and by a quicker direct prediction, which needn't agree with it. The glass alone was quenched with the gradient. The stacks, and the glasses in the method's own check against measurements, were quenched with the direct forces. On average, the middles of the stacks' films are 88% as dense as the glass. The optical permittivity is from r²SCAN in VASP.", "check_against_measurements": {"summary": "This method failed its check, against internal photoemission from one group on 12 channels and photoemission from seven groups on silicon. Between channels, a change in the insulator's conduction edge over the channel's valence edge was 0.68 eV off (root mean square), where 0.5 was allowed and predicting no change gives 0.70. A change of insulator was 0.69 eV off for electrons, against 0.64, and 0.87 for holes, against 0.92. Without silica, both were about twice as far off as predicting no change. Against internal photoemission, the conduction edges of insulators other than silica lay 0.5 eV too low on silicon, on average, and 0.5 eV too high on germanium. Barriers for holes were 0.7 eV too high on average, and Al₂O₃'s and HfO₂'s on silicon 0.9 to 2.3 eV too high. Nine of the alloy channels weren't compared, SiGe among them. The channel's gap, which the barrier for electrons subtracts, is unchecked, as are the density, the permittivity and the bonds.", "properties": {}}, "caveats": ["The potential feels no long-range field, and it sets where the ions near the interface end up, and so the interface's dipole. Melting eight pairs again in r²SCAN moved their mean barriers by up to 0.7 eV, and the standard errors leave that out.", "A stack has a gap if r²SCAN gives it over 0.3 eV at its one k-point. The others are averaged in, and the mean is unsound if they are the majority.", "By our own rule, a cell is partly crystallised if its cations' strongest Bragg peak is over half a perfect crystal's. Glassy ones have 0.15 to 0.4 of it, and some lie between.", "The hybrid's gaps of these glasses can miss those of real films by about 2 eV either way. Silica's is 9.9 eV against a measured 8.9 (Afanas'ev and Stesmans, 2000)."], "percent_of_stacks_with_a_gap": 90.0, "channel_gap_ev": 1.231, "values": {"electron_barrier_ev": 2.294, "hole_barrier_ev": 2.376, "insulator_gap_ev": 5.902, "density_g_cm3": 3.614, "optical_permittivity": 4.056}, "standard_errors_of_sampling": {"electron_barrier_ev": 0.13, "hole_barrier_ev": 0.126, "insulator_gap_ev": 0.087, "density_g_cm3": 0.031, "optical_permittivity": 0.038}, "standard_deviation_between_stacks_ev": 0.364, "with_the_glass_edges_from": {"r2scan": {"electron_barrier_ev": 1.59, "hole_barrier_ev": 1.534}, "hse06": {"electron_barrier_ev": 2.096, "hole_barrier_ev": 2.216}, "dielectric_dependent_pbe0_at_rest": {"electron_barrier_ev": 2.459, "hole_barrier_ev": 2.575}}, "tests_of_the_structures": {"stacks": {"calculated": 10, "passed": 10}, "cells_of_the_glass": {"calculated": 6, "passed": 6}}, "definitions": "The barrier for holes is the channel's valence edge less the insulator's, and that for electrons is the insulator's conduction edge less the channel's. By our own rule, the glass's valence edge passes over one filled level for every 20 anions, which in oxides usually puts it 0.2 to 0.7 eV under the highest, and with nitrogen can put it further. Its conduction edge passes over up to as many empty levels that are spread over fewer than ten atoms.", "run_times": ["r²SCAN and HSE06 on the channel's crystal in our DFT code (8 atoms): 46 s on 16 vCPUs (Intel Xeon).", "melt and quench of the insulator on the channel with PET-MAD, 10 runs (235 atoms): 627 to 3,655 s each on 16 vCPUs (AMD EPYC, Intel Xeon).", "r²SCAN relaxation of the stack in our DFT code, 10 runs (235 atoms): 264 to 605 s each on 16 vCPUs (Intel Xeon).", "melt, quench and vibrations of the glass with PET-MAD, on its energy's gradient, 6 runs (105 atoms): 2,249 to 2,988 s each on 4 vCPUs (Intel Xeon).", "r²SCAN relaxation of the glass in our DFT code, 6 runs (105 atoms): 82 to 464 s each on 16 vCPUs (AMD EPYC, Intel Xeon).", "levels of the glass in our DFT code, once with HSE06 and twice with dielectric-dependent PBE0, 6 runs (105 atoms): 220 to 344 s each on 16 vCPUs (AMD EPYC)."]}